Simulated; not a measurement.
{"formula": "Nb3Si", "space_group": "P4_2/n", "property": "dilute substitutional solute", "of": {"solute": "Ti"}, "method": {"name": "r²SCAN supercell, relaxed in a fixed cell and corrected for its strain", "program": "dft", "known_error": "In pure non-magnetic metals, plain r²SCAN missed 22 measured heats of solution by 0.13 eV on average and up to 0.5, 32 changes of volume by 0.6 Å³ and up to 3.8, with transition metals' the worst, and 18 bindings with a vacancy by 0.07 eV and up to 0.2, and all three heats at saturation were 0.3 to 0.7 eV too high; no compound was checked."}, "notes": ["One atom of Ti took the place of one of Nb or Si in a supercell of 64 atoms that repeats every 10.4 Å, and the atoms were relaxed in the fixed cell. Each of four unlike sites was calculated.", "An element's sites are numbered in the order in which the structure lists them."], "structure": {"origin_choice": 2, "cell": {"a": 10.227, "c": 5.206}, "sites": [["Nb", "8g", 0.0363, 0.5602, 0.2351], ["Nb", "8g", 0.1042, 0.2335, 0.0239], ["Nb", "8g", 0.153, 0.6652, 0.7157], ["Si", "8g", 0.0444, 0.2216, 0.5303]], "relaxed_in": "r²SCAN", "starting_structure": "a measured one from the Crystallography Open Database"}, "values": {"replaces": "Nb", "site": ["Nb", "8g", 0.1042, 0.2335, 0.0239], "heat_of_solution_from_its_element_eV": -0.18, "chemical_potential_of_the_replaced_atom_for_that_heat_from_its_element_eV": 0.0, "heat_of_solution_at_saturation_eV": 0.33, "change_of_volume_Å3_per_solute_atom": -1.2}, "ground_state": {"method": "r²SCAN", "program": "dft", "energy_above_hull_meV_per_atom": 11, "magnetic_order": "none"}, "notes_on_the_results": {"notes": ["Its heat of solution on Nb2 is −0.18 eV, counted from ω-Ti (space group P6/mmm, lower in r²SCAN than its usual form), so dissolving it gives off heat. That is for the growth of the host that favours the solute most, with a chemical potential, counted from the element at 0 K, of 0.00 eV for Nb, in equilibrium with elemental Nb. The heat would be −0.10 eV on Nb1, 0.00 eV on Nb3 and 1.65 eV on Si, in the growth that favours each. At saturation the heat on Nb2 is 0.33 eV, with chemical potentials, counted from the elements at 0 K, of −0.50 eV for Ti and 0.00 eV for Nb, in equilibrium with solid Nb₅Si₃ from the Materials Project and solid TiNb₄Si₃ from our own calculations. That heat depends on how stable solid TiNb₄Si₃ really is, for which only a predicted structure was used. The higher the heat at saturation, the less dissolves.", "With the Ti on Nb2, relaxing moves the nearest atoms: 4 Si by 0.01 Å inwards on average; 3 Nb by 0.01 Å inwards. The Ti stays on the site, and as nearest neighbours has 4 Si at 2.57 to 2.70 Å and 3 Nb at 2.90 to 2.99 Å. By the cell's stress and the host's bulk modulus, each atom of Ti would shrink the crystal by 1.2 Å³, or 7% of a mean atom's volume. The Ti has next to no moment.", "On Nb1 the Ti would change the volume by −1.5 Å³, and has 3 Si at 2.56 to 2.82 Å and 5 Nb at 2.84 to 3.01 Å. On Nb3 it would change the volume by −1.1 Å³, and has 2 Si at 2.59 to 2.63 Å and 5 Nb at 2.65 to 3.14 Å. On Si it would change the volume by +4.7 Å³, and has 9 Nb at 2.60 to 3.11 Å.", "No site between the atoms was calculated. Each cell was relaxed again after the Ti had been pushed 0.3 Å off its place, so that no symmetry could hold it. That gained no more than 0.02 eV. A lower form may still have been missed. Zero-point motion and the entropy of vibrations are left out."]}, "run_times": {"this_property": ["Choice of a supercell: 3 s on 16 vCPUs (AMD EPYC).", "r²SCAN single point, 11 runs: from 27 s (32 atoms, 320 k-points) to 6.8 min (64 atoms, 3×3×3 k-mesh, spin-polarised) on 16 vCPUs (AMD EPYC), summing to 36 min.", "r²SCAN relaxation in a fixed cell, 12 runs (64 atoms, 3×3×3 k-mesh): from 73 s (4 steps) to 3.1 min (8 steps) on 16 vCPUs (AMD EPYC), summing to 22 min.", "Together these used 16 vCPU-hours.", "Its runs, timed or not, include those on the perfect crystal, but not any shared ones behind its elements' energies and its competing phases."]}}